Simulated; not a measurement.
{"formula": "Ti4NbFe5", "space_group": "P4/mmm", "property": "plasma frequency and Fermi velocity", "method": {"name": "r²SCAN", "program": "The DFT code and BoltzTraP2 26.3.1", "known_error": "In our tests on 28 metals, its plasma frequencies missed the measured ones by 13% in the median and were mostly too high, most of all in the magnets Fe and FeSn, at 1.7 and 2.6 times the measured."}, "notes": ["BoltzTraP2 interpolated the bands from 6728 irreducible k-points. The sums over the Fermi surface are at 300 K, without spin–orbit coupling. The plasma frequency is Drude's, unscreened. All electrons are taken to have one mean free path λ, which isn't calculated. Correlations that make electrons heavier are left out.", "These are the figures of the magnetic order that is given, and can change much with that order.", "The remaining notes are on the crystal's structure and ground state.", "r²SCAN puts the magnetic metals Cr, Fe and Co too low in energy beside many of their compounds, so one that has been made can seem unstable, most of all where that element is among its competing phases.", "r²SCAN can give a metal moments that are too large, or that the real one lacks, and can choose the wrong order."], "caution": "The crystal's structure or ground state is in some doubt; see the notes after the results.", "values": {"plasma_frequency_eV": 2.93, "rms_fermi_velocity_1e5_m_per_s": 3.3, "resistivity_times_mean_free_path_1e-16_ohm_m2": 20.7, "lowest_plasma_frequency_eV": 2.44, "highest_plasma_frequency_eV": 3.15, "resistivity_times_mean_free_path_along_best_axis_1e-16_ohm_m2": 18.2, "resistivity_times_mean_free_path_along_worst_axis_1e-16_ohm_m2": 28.2}, "structure": {"cell": {"a": 2.954, "c": 15.028}, "sites": [["Ti", "2g", 0, 0, 0.2059], ["Ti", "2g", 0, 0, 0.402], ["Nb", "1a", 0, 0, 0], ["Fe", "1d", 0.5, 0.5, 0.5], ["Fe", "2h", 0.5, 0.5, 0.107], ["Fe", "2h", 0.5, 0.5, 0.3048]], "relaxed_in": "r²SCAN", "starting_structure": "a calculated one from the Alexandria database"}, "ground_state": {"method": "r²SCAN", "program": "dft", "energy_above_hull_meV_per_atom": 50, "magnetic_order": "antiferromagnetic"}, "notes_on_the_results": {"notes": ["The plasma frequency is 3.15 eV in the ab plane and 2.44 along c, with a root mean square of 2.93. On their own k-mesh, these sums have 0.40 states per eV and atom at the Fermi level.", "The resistivity times λ is 18.2 × 10⁻¹⁶ Ω m² in the ab plane and 28.2 along c, with a harmonic mean of 20.7.", "The remaining notes are on the crystal's structure and ground state.", "In its magnetic order, a distortion strains the crystal by up to 0.2%, which is averaged out in the structure that is given."]}, "run_times": {"this_property": ["r²SCAN single point with band energies, 41 runs (20 atoms, 432 k-points, spin-polarised): from 88 s (bands at 70 k-points) to 3.8 min (bands at 321 k-points) on 16 vCPUs, summing to 84 min.", "BoltzTraP2, band interpolation and Boltzmann transport, 5 runs (20 atoms): from 5 s (24 bands, 70 irreducible k-points) to 49 s (26 bands, 2,520 irreducible k-points) on 4 vCPUs (AMD EPYC), summing to 74 s.", "BoltzTraP2, band interpolation and Boltzmann transport (20 atoms, 26 bands, 6,728 irreducible k-points): 3.6 min on 32 vCPUs (AMD EPYC).", "Together these used 24 vCPU-hours."]}}